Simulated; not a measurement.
{"formula": "PtSi3As2", "space_group": "P1", "property": "lattice thermal conductivity", "of": {"temperature_K": 300}, "method": {"name": "the phonons' Boltzmann equation with three-phonon, four-phonon and isotope scattering, and wave-like tunnelling between branches, on forces from r²SCAN", "program": "The DFT code, phono3py 4.13 and FourPhonon 1.3, with our own scripts for the force constants", "known_error": "In our test of r²SCAN near 300 K on 44 crystals that are bonded in three dimensions, it lay typically 13% above single crystals' measured values and 50% above polycrystals', and one in ten was off by a factor of 2."}, "notes": ["The conductivity is a mean over directions, for the perfect lattice as it is at 0 K, whether or not that survives to this temperature.", "The force constants were fitted to the forces in 296 randomly displaced supercells, with Born charges found by perturbation theory with r²SCAN.", "The strongest bonds set the cubic forces' share, which says little of a loosely held atom.", "The carriers' medians are weighted by the heat that each mode carries, and that of the free path needn't be the product of the other two. These medians follow whichever modes still carry the heat, so more scattering can raise them.", "Branches are counted from the lowest at each wavevector.", "The phonons' mesh has 693 wavevectors, and a listed mode's share of the heat is that of all its equivalent wavevectors together. The modes nearest Γ also stand for the longer waves that the mesh misses, so their shares, and those of the lowest frequencies, depend on the mesh.", "The grains' walls are taken to scatter every phonon. The values by axis within one grain include tunnelling.", "The crystal is taken as perfectly ordered, and any mixing of its elements on one kind of site, as in a solid solution, would usually lower the conductivity, and greatly if their masses differ widely.", "An element's sites are numbered in the order in which the structure lists them.", "Wavevectors q are in the reciprocal axes of the conventional cell.", "The values leave out spin–orbit coupling."], "values": {"conductivity_W_per_m_K": 24, "conductivity_by_axis_W_per_m_K": {"a": 24, "b": 26, "c": 24}, "principal_conductivities_W_per_m_K": [22, 25, 26], "isotopically_pure_conductivity_W_per_m_K": 24, "conductivity_in_100_nm_grains_W_per_m_K": 8.3, "conductivity_by_axis_within_one_100_nm_grain_W_per_m_K": {"a": 8.2, "b": 8.7, "c": 8.1}, "frequency_below_which_heat_is_carried_in_100_nm_grains_cm-1": {"50%": 79, "90%": 128}, "percent_of_heat_by_the_lowest_three_branches_in_100_nm_grains": 69, "lattice_thermal_diffusivity_mm2_per_s": 13, "isochoric_heat_capacity_MJ_per_m3_K": 1.93, "heat_carriers": {"median_free_path_nm": 230, "median_speed_km_per_s": 2.9, "median_lifetime_ps": 69, "percent_of_heat_capacity_that_carries_half_the_heat": 1.0}, "frequency_below_which_heat_is_carried_cm-1": {"50%": 60, "90%": 102}, "percent_of_heat_by_frequency_cm-1": {"0 to 20": 2, "20 to 40": 23, "40 to 60": 25, "60 to 80": 25, "80 to 100": 14, "100 to 120": 6, "120 to 140": 3, "over 140": 2}, "percent_of_heat_by_branch": {"1": 41, "2": 23, "3": 21, "4": 5, "5": 3, "6": 1, "7 to 36": 5}, "modes_that_carry_the_most_heat": [{"branch": 1, "at": "q = (0, 1/9, 0)", "equivalent_wavevectors": 2, "frequency_cm-1": 22, "speed_km_per_s": 3.3, "lifetime_ps": 480, "percent_of_heat": 2.2}, {"branch": 1, "at": "q = (0, 0, 1/7)", "equivalent_wavevectors": 2, "frequency_cm-1": 20, "speed_km_per_s": 4.0, "lifetime_ps": 340, "percent_of_heat": 2.0}, {"branch": 1, "at": "q = (1/11, 0, 0)", "equivalent_wavevectors": 2, "frequency_cm-1": 21, "speed_km_per_s": 4.2, "lifetime_ps": 220, "percent_of_heat": 1.6}, {"branch": 3, "at": "q = (1/11, 0, 0)", "equivalent_wavevectors": 2, "frequency_cm-1": 35, "speed_km_per_s": 5.4, "lifetime_ps": 130, "percent_of_heat": 1.5}, {"branch": 1, "at": "q = (1/11, 0, −1/7)", "equivalent_wavevectors": 2, "frequency_cm-1": 23, "speed_km_per_s": 2.7, "lifetime_ps": 540, "percent_of_heat": 1.4}, {"branch": 3, "at": "q = (0, 0, 1/7)", "equivalent_wavevectors": 2, "frequency_cm-1": 32, "speed_km_per_s": 5.5, "lifetime_ps": 130, "percent_of_heat": 1.4}, {"branch": 3, "at": "q = (0, 1/9, 0)", "equivalent_wavevectors": 2, "frequency_cm-1": 41, "speed_km_per_s": 5.9, "lifetime_ps": 84, "percent_of_heat": 1.3}, {"branch": 1, "at": "q = (−1/11, 1/9, 1/7)", "equivalent_wavevectors": 2, "frequency_cm-1": 25, "speed_km_per_s": 2.7, "lifetime_ps": 470, "percent_of_heat": 1.2}], "heat_capacity_weighted_anharmonic_linewidth_percent_of_frequency": 0.31, "cubic_forces_at_classical_thermal_displacements_percent_of_harmonic": 14, "four_phonon_percent_of_heat_carrying_phonons_scattering": 3, "tunnelling_percent_of_conductivity": 0}, "structure": {"cell": {"a": 4.981, "b": 5.672, "c": 8.334, "alpha": 91.86, "beta": 93.25, "gamma": 108.06}, "sites": [["Pt", "1a", 0, 0, 0], ["Pt", "1a", 0.1417, 0.277, 0.428], ["Si", "1a", 0.1945, 0.7468, 0.8361], ["Si", "1a", 0.3239, 0.0518, 0.2341], ["Si", "1a", 0.4845, 0.312, 0.6563], ["Si", "1a", 0.7251, 0.6182, 0.102], ["Si", "1a", 0.8125, 0.2491, 0.1872], ["Si", "1a", 0.8188, 0.9044, 0.5021], ["As", "1a", 0.3373, 0.4081, 0.9124], ["As", "1a", 0.4394, 0.6853, 0.3144], ["As", "1a", 0.6402, 0.9866, 0.7515], ["As", "1a", 0.9402, 0.5613, 0.5942]], "relaxed_in": "r²SCAN", "starting_structure": "a calculated one from the Alexandria database"}, "ground_state": {"method": "r²SCAN", "program": "dft", "energy_above_hull_meV_per_atom": 0, "magnetic_order": "none"}, "notes_on_the_results": {"notes": ["The direction of the lowest principal value lies 43° from the normal to a and b.", "The conductivity would be 3% higher without four-phonon scattering, and unchanged in the relaxation-time approximation.", "Our own correction for the longest sound waves, which phono3py's mesh samples poorly, gives 12% of the conductivity.", "By the fitted force constants, the lowest optical mode at Γ is 103 cm⁻¹, with 73% of its kinetic energy on Pt (38% on Pt1 and 35% on Pt2) and 19% on As; and the lowest mode of the waves that double the cell, at q = (0, 0, 1/2), is 63 cm⁻¹, with 53% of its kinetic energy on Pt (48% on Pt2), 29% on As (14% on As2) and 18% on Si. A mode can be low because its atoms are heavy, so these shares needn't show which atom is held most loosely.", "A separate calculation of its harmonic spectrum, by frozen waves, found no imaginary mode at its own wavevectors.", "The remaining notes are on the crystal's structure and ground state.", "At its size, the gap in r²SCAN is typically 20 to 40% too narrow, by our tests, and can be under half the real one."]}, "run_times": {"this_property": ["Drawing of randomly displaced supercells: 4 s on 4 vCPUs (AMD EPYC).", "r²SCAN single point, 234 runs: from 5 s (36 atoms, 12 k-points) to 43 s (60 atoms, 18 k-points) on 16 vCPUs, summing to 52 min.", "r²SCAN single point, 66 runs: from 28 s (36 atoms, 2×2×2 k-mesh) to 47 s (48 atoms, 6 k-points) on 4 vCPUs (Intel Xeon), summing to 39 min.", "r²SCAN DFPT permittivity and Born charges with their ground state (12 atoms, 120 k-points, further k-points of its own for the field's response): 2.5 min on 16 vCPUs (AMD EPYC).", "phono3py and FourPhonon, phonon Boltzmann transport with three-phonon scattering and randomly sampled four-phonon processes, after a fit of force constants to given forces (12 atoms, 693 three-phonon q-points): 18 min on 16 vCPUs (AMD EPYC).", "Together these used 22 vCPU-hours."]}}